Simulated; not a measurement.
{"formula": "Ca2Pd2Zn3", "space_group": "C2/m", "property": "Bader charges", "method": {"name": "r²SCAN, with Bader's analysis of the density", "program": "our DFT code", "known_error": "In our tests on over 100 crystals, our DFT code's and VASP's mean charges of an element differed by 0.01 e in the median, and by about 0.3 e at most, in perchlorates, where our DFT code's match a calculation with all the electrons."}, "notes": ["Sites are numbered by element in the order of the structure's list, and are given only where an element's atoms differ by 0.05 e or more.", "A Bader charge is not an oxidation state: in a salt it's usually smaller, and in an alloy it also counts how the atoms share the space.", "Our own script averages the atoms' charges, and gives any maximum of the density on a bond between two like atoms of a non-metal or metalloid to those atoms.", "Electrons between the atoms, as in an electride, count as an atom's unless the density has a maximum there."], "structure": {"cell": {"a": 10.24, "b": 4.149, "c": 7.108, "beta": 114.74}, "sites": [["Ca", "4i", 0.3606, 0, 0.234], ["Pd", "4i", 0.367, 0, 0.7975], ["Zn", "2a", 0, 0, 0], ["Zn", "4i", 0.146, 0, 0.4358]], "relaxed_in": "r²SCAN", "starting_structure": "a calculated one from the Alexandria database"}, "values": {"mean_charges_e": {"Ca": 1.36, "Pd": -1.14, "Zn": -0.15}, "charges_of_unlike_sites_e": {"Zn1": -0.04, "Zn2": -0.21}, "mean_basin_volumes_Å3": {"Ca": 14.5, "Pd": 24.9, "Zn": 19.4}}, "ground_state": {"method": "r²SCAN", "program": "our DFT code", "energy_above_hull_meV_per_atom": 12, "magnetic_order": "none"}, "run_times": {"this_property": ["Our DFT code, r²SCAN single point with Bader charges (7 atoms, 735 k-points): 31 s on 16 vCPUs (AMD EPYC)."]}}